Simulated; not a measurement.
{"formula": "Na3La2NpSe6", "space_group": "C2/m", "property": "magnetic ground state among collinear orders", "method": {"name": "r²SCAN+rVV10", "program": "dft", "known_error": "On compounds of Ce, Yb and the actinides in our tests, it told rightly whether a magnet has a net moment or is an antiferromagnet in 29 of 41, and gave moments to 30 of 43 that have no magnetic order."}, "notes": ["The moments are spins alone, and a site's is that within a sphere whose radius is about 0.4 of its atom's shortest bond.", "A partly filled 5f shell has several states in r²SCAN, and a calculation can end in one that is up to 0.1 eV per atom above the lowest, with another gap and another ranking of the magnetic orders.", "The moments on neptunium are the spins alone, without the orbital moment, which opposes the spin and is usually as large or larger. The real moments on neptunium, and their order, may be quite different, or they may vanish.", "r²SCAN puts the filled 5f levels of neptunium too high and the empty ones too low, so the real gap may be much wider than r²SCAN's."], "caution": "Some of these results are doubtful; see the notes after them.", "structure": {"cell": {"a": 7.475, "b": 12.947, "c": 7.274, "beta": 110.04}, "sites": [["Na", "2a", 0, 0, 0], ["Na", "4g", 0, 0.3332, 0], ["La", "4h", 0, 0.1666, 0.5], ["Np", "2d", 0, 0.5, 0.5], ["Se", "4i", 0.2521, 0, 0.7401], ["Se", "8j", 0.2444, 0.336, 0.7412]], "relaxed_in": "r²SCAN+rVV10", "starting_structure": "a calculated one from the Alexandria database"}, "values": {"magnetic_order": "antiferromagnetic", "kind_of_order_is_decided_in_this_method": true, "net_moment_μB_per_formula_unit": 0.0, "site_moments_μB": {"Np": [3.71, -3.71]}, "list_of_orders": [{"order": "the ground state's order (spins opposed in all of the Np–Np pairs at 7.27 Å and 2/3 at 7.47 Å)", "energy_meV_per_magnetic_atom": -1.1}, {"order": "spins opposed in none of the Np–Np pairs at 7.27 Å and 2/3 at 7.47 Å", "energy_meV_per_magnetic_atom": -0.8}, {"order": "parallel spins", "energy_meV_per_magnetic_atom": 0}, {"order": "spins opposed in all of the Np–Np pairs at 7.27 Å and none at 7.47 Å", "energy_meV_per_magnetic_atom": 0.1}]}, "ground_state": {"method": "r²SCAN+rVV10", "program": "dft", "energy_above_hull_meV_per_atom": 0}, "notes_on_the_results": {"notes": ["By their coarse meshes of k-points, the list's energies can be several meV off.", "Spins are opposed in all of the Np–Np pairs at 7.27 Å and in 2/3 at 7.47 Å. With its spins parallel, the net moment is 4.00 μB per formula unit, which counts the spin outside the spheres too. The spins lie 7.3 Å or more apart and hardly couple, so they would be paramagnetic at all but the lowest temperatures.", "This is the lowest state found from six collinear starts. The list's distances and energies, per Np, are from rougher runs with fewer k-points, on the structure relaxed from parallel spins. With the full k-points, and relaxed only where that promised a gain, this state lies 0.6 meV per Np below parallel spins. Relaxing this order promised next to no gain, so its structure is the one to which the parallel start relaxed.", "Its bands and formation energy have no values with spin–orbit coupling, since the further runs for that didn't find the crystal's gap again, even without the coupling.", "The sizes of their spin moments in μB with the coupling, and in brackets without it, are: Np 3.57 (3.73)."]}}